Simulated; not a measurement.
{"formula": "SnTa2O6", "space_group": "C2/c", "property": "point defect", "of": {"defect": "F on O's site", "site": ["O", "8f", 0.073, 0.08, 0.5945]}, "method": {"name": "HSE06 supercell at one k-point, with the atoms held where r²SCAN left them after a search in PBEsol, and corrected for its size", "program": "VASP 6.6.1, with our DFT code for the band gap and the permittivities, and pydefect 0.10.1 for the correction", "known_error": "Twenty donors' levels were 0.13 eV from measured ones on average, but the eight deeper than 0.1 eV were 0.3 off and the worst 1.2."}, "notes": ["Only the nearest neighbours are listed, so longer bonds may be left out.", "In such a compound of Ta, HSE06's gap may be too wide as well as too narrow, and the levels' depths err with it.", "The remaining notes are on the crystal's structure and ground state.", "The gap in r²SCAN is typically 20 to 30% too narrow, by our tests."], "caution": "Some of these results are doubtful; see the notes after them.", "structure": {"cell": {"a": 17.264, "b": 4.87, "c": 5.556, "beta": 91.38}, "sites": [["Sn", "4e", 0, 0.2289, 0.25], ["Ta", "8f", 0.1699, 0.2434, 0.6635], ["O", "8f", 0.073, 0.08, 0.5945], ["O", "8f", 0.1442, 0.4594, 0.928], ["O", "8f", 0.2188, 0.062, 0.3515]], "relaxed_in": "r²SCAN", "starting_structure": "a calculated one from the Materials Project"}, "values": {"host_band_gap_eV": 3.03, "stable_charges": [1, 0], "further_charges_may_be_stable": true, "transition_levels": [{"charges": "+1/0", "above_valence_band_eV": null, "below_conduction_band_eV": null}]}, "ground_state": {"method": "r²SCAN", "program": "our DFT code", "energy_above_hull_meV_per_atom": 0, "magnetic_order": "none"}, "notes_on_the_results": {"notes": ["Charges from +1 to −1 were calculated, in a supercell of 72 atoms whose images lie 10.4 Å apart. There, at one mean-value k-point, away from Γ, VASP relaxed ten defect structures with PBEsol, and then, with r²SCAN, the best at each charge that the defect held. A relaxation stops, often at its first step in the second functional, once it is predicted to gain under 4 meV more in the first or 8 meV in the second, and that gain is counted. One that runs out of steps may have up to 50 meV left. The size correction (after Kumagai and Oba) uses a static permittivity of 21 to 123 by axis. Of three sites it is on the one that is lowest at a charge of +1, by 0.03 and 0.23 eV in PBEsol. Its other charges were started only there, and on another site its levels may differ.", "VASP then ran HSE06 on two of the defect's structures and on the perfect cell, with the atoms held. Those are the states that were stable in r²SCAN or might become so, and the hybrid hasn't tested any other charge. The valence-band top is the perfect cell's highest level, moved by r²SCAN's step from its k-point to the true top, and the gap of 3.0 eV is HSE06's by our DFT code. These values leave out spin–orbit coupling, which narrows the ground state's gap by 0.05 eV.", "As the Fermi level rises through the gap, the defect's charge goes from +1 to 0. (+1/0) isn't settled: at a charge of 0, the study in r²SCAN, with self-interaction taken out, traps its electron, and the hybrid binds it less than that study does, and by under 0.6 eV if at all, on a structure from that study. It isn't known whether the defect can turn negative.", "Counting from the valence-band top, the study from r²SCAN's energies, in the same gap, has (+1/0) at 2.60 eV. That study's energy at a charge of 0 isn't plain r²SCAN's, whose self-interaction tends to spread a carrier. The trapped electron's energy is taken from its orbital, as calculated in the same structure without that carrier.", "At a charge of +1, it has 1 Ta at 2.02 Å and 1 Sn at 2.36 Å, where O had 1 Ta at 1.88 Å and 1 Sn at 2.16 Å.", "With self-interaction taken out, the study in r²SCAN traps an electron 0.43 eV from the conduction-band bottom, at a charge of 0. Methods can differ by half an eV or more on such a carrier, even on one structure.", "At a charge of −1 the extra electrons spread widely from each of the search's usual starting structures that settled in PBEsol, whose conduction band lies too low. So four distorted starting structures were relaxed again at a k-point where that band lies 0.16 eV higher. None gave a settled structure with those electrons localised in the gap. A DX centre isn't ruled out.", "These further numbers aren't settled. A state at a charge of 0 isn't counted, since a carrier is bound less than in r²SCAN with its self-interaction taken out. If it is counted, then by HSE06's own states, at +1 and 0, (+1/0) lies 0.24 eV below the conduction-band bottom.", "No starting structure put a second electron into the first one's distortion, so a state with two may lie lower than any here, which would deepen its level or add one.", "The remaining notes are on the crystal's structure and ground state.", "The crystal's relaxation began in space group Cc with 18 atoms in the primitive cell, and ended within 0.03 Å of the higher symmetry of space group C2/c."]}, "run_times": {"this_property": ["Our DFT code, r²SCAN single point (18 atoms, 36 k-points): 8 s on 4 vCPUs (AMD EPYC).", "Our DFT code, HSE06 single point with band energies (18 atoms, 36 k-points, bands at 3 k-points): 67 s on 16 vCPUs (AMD EPYC).", "Our DFT code, r²SCAN single point with band energies (18 atoms, 100 k-points, bands at 4 k-points): 13 s on 4 vCPUs (AMD EPYC).", "Our DFT code, r²SCAN DFPT Γ-point phonons, permittivity and Born charges with their ground state (18 atoms, 72 k-points, further k-points of its own for the field's response): 49 s on 16 vCPUs (AMD EPYC).", "pydefect, finite-size charge corrections, 13 runs: 2 to 4 s each on 4 vCPUs (AMD EPYC), summing to 35 s.", "Its runs, timed or not, include those on the perfect crystal, and the semilocal search for the defect's structures."]}}